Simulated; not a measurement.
{"formula": "La5Bi4Se", "space_group": "Immm", "property": "plasma frequency and Fermi velocity", "method": {"name": "r²SCAN+rVV10", "program": "The DFT code and BoltzTraP2 26.3.1", "known_error": "In our tests on 28 metals, its plasma frequencies missed the measured ones by 13% in the median and were mostly too high, most of all in the magnets Fe and FeSn, at 1.7 and 2.6 times the measured."}, "notes": ["BoltzTraP2 interpolated the bands from 684 irreducible k-points. The sums over the Fermi surface are at 300 K, without spin–orbit coupling. The plasma frequency is Drude's, unscreened. All electrons are taken to have one mean free path λ, which isn't calculated. Correlations that make electrons heavier are left out."], "values": {"plasma_frequency_eV": 2.53, "rms_fermi_velocity_1e5_m_per_s": 5.31, "resistivity_times_mean_free_path_1e-16_ohm_m2": 42.3, "lowest_plasma_frequency_eV": 2.23, "highest_plasma_frequency_eV": 2.69, "resistivity_times_mean_free_path_along_best_axis_1e-16_ohm_m2": 37.9, "resistivity_times_mean_free_path_along_worst_axis_1e-16_ohm_m2": 52.2}, "structure": {"cell": {"a": 4.61, "b": 6.539, "c": 23.037}, "sites": [["La", "2a", 0, 0, 0], ["La", "4i", 0, 0, 0.2013], ["La", "4i", 0, 0, 0.4052], ["Bi", "4j", 0.5, 0, 0.0995], ["Bi", "4j", 0.5, 0, 0.3039], ["Se", "2d", 0.5, 0, 0.5]], "relaxed_in": "r²SCAN+rVV10", "starting_structure": "a calculated one from the Alexandria database"}, "ground_state": {"method": "r²SCAN+rVV10", "program": "dft", "energy_above_hull_meV_per_atom": 12, "magnetic_order": "none"}, "notes_on_the_results": {"notes": ["The plasma frequency is 2.69 eV along a, 2.66 along b and 2.23 along c, with a root mean square of 2.53. On their own k-mesh, these sums have 0.30 states per eV and atom at the Fermi level.", "The resistivity times λ is 37.9 × 10⁻¹⁶ Ω m² along a, 39.4 along b and 52.2 along c, with a harmonic mean of 42.3."]}, "run_times": {"this_property": ["r²SCAN+rVV10 single point with band energies, 7 runs (10 atoms, 120 k-points): from 13 s (bands at 48 k-points) to 41 s (bands at 684 k-points) on 16 vCPUs (AMD EPYC), summing to 3.0 min.", "BoltzTraP2, band interpolation and Boltzmann transport, 4 runs (10 atoms, 4 bands): from 2 s (684 irreducible k-points) to 3 s (268 irreducible k-points) on 4 vCPUs (AMD EPYC), summing to 11 s.", "Together these used 49 vCPU-minutes."]}}